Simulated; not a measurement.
{"formula": "PbC10N2H8Br2", "space_group": "C2/m", "property": "band gap", "method": {"name": "HSE06, without phonons or spin–orbit coupling, but for the values that name the coupling", "program": "dft", "known_error": "In our tests on 150 semiconductors to which it gave 1 to 4 eV, HSE06 missed the measured gap by 0.3 eV on average, and was up to about 1 eV too narrow in ionic ones."}, "notes": ["HSE06's band edges were sought on its k-mesh, at points where the ground state's bands lie at or near their edges, and where its own levels pointed to a narrower gap. So a place that symmetry doesn't fix is usually taken from those bands, and is only rough.", "The change that spin–orbit coupling makes to the gap is from HSE06 made self-consistent with it.", "In our tests on five halides of Tl or Pb, HSE06's gap with the coupling was 0.4 to 1.0 eV narrower than the measured one.", "Coordinates of k are in the reciprocal axes of the conventional cell."], "structure": {"cell": {"a": 12.064, "b": 12.419, "c": 4.135, "beta": 97.69}, "sites": [["N", "4g", 0, 0.2146, 0], ["H", "8j", 0.1475, 0.2228, 0.8], ["H", "8j", 0.1551, 0.4202, 0.7921], ["Pb", "2a", 0, 0, 0], ["C", "4g", 0, 0.4405, 0], ["C", "8j", 0.0823, 0.2701, 0.8902], ["C", "8j", 0.0856, 0.3815, 0.8858], ["Br", "4i", 0.1825, 0, 0.5722]], "relaxed_in": "r²SCAN+rVV10", "starting_structure": "a measured one from the Crystallography Open Database"}, "values": {"band_gap_eV": 3.02, "gap_type": "indirect", "valence_top_at": "near k = (0.76, 0, −0.15)", "conduction_bottom_at": "zone-boundary point k = (1, 0, −0.5)", "least_direct_gap_eV": 3.16, "least_direct_gap_at": "near k = (0.73, 0, −0.19)", "band_gap_with_spin_orbit_eV": 2.97, "least_direct_gap_with_spin_orbit_eV": 3.1}, "ground_state": {"method": "r²SCAN+rVV10", "program": "dft", "energy_above_hull_meV_per_atom": 192, "band_gap_eV": 2.31, "band_gap_with_spin_orbit_eV": 2.26, "magnetic_order": "none"}, "run_times": {"this_property": ["HSE06 single point with band energies, 2 runs (23 atoms): 18 s (12 k-points, bands at 3 k-points) and 24 s (32 k-points, bands at 2 k-points) on 16 vCPUs (AMD EPYC).", "HSE06+SOC single point with band energies (23 atoms, 12 k-points, bands at 3 k-points): 90 s on 16 vCPUs (AMD EPYC).", "Together these used 35 vCPU-minutes."]}}